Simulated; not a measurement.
{"formula": "CoNi12Al3", "space_group": "P4/mmm", "property": "Bader charges", "method": {"name": "r²SCAN, with Bader's analysis of the density", "program": "our DFT code", "known_error": "In our tests on over 100 crystals, our DFT code's and VASP's mean charges of an element differed by 0.01 e in the median, and by about 0.3 e at most, in perchlorates, where our DFT code's match a calculation with all the electrons."}, "notes": ["Sites are numbered by element in the order of the structure's list, and are given only where an element's atoms differ by 0.05 e or more.", "A Bader charge is not an oxidation state: in a salt it's usually smaller, and in an alloy it also counts how the atoms share the space.", "Our own script averages the atoms' charges, and gives any maximum of the density on a bond between two like atoms of a non-metal or metalloid to those atoms.", "Electrons between the atoms, as in an electride, count as an atom's unless the density has a maximum there.", "The remaining notes are on the crystal's structure and ground state.", "r²SCAN puts the magnetic metals Cr, Fe and Co too low in energy beside many of their compounds, so one that has been made can seem unstable, most of all where that element is among its competing phases.", "r²SCAN can give a metal moments that are too large, or that the real one lacks, and can choose the wrong order."], "structure": {"cell": {"a": 3.51, "c": 14.123}, "sites": [["Co", "1a", 0, 0, 0], ["Ni", "1c", 0.5, 0.5, 0], ["Ni", "1d", 0.5, 0.5, 0.5], ["Ni", "2h", 0.5, 0.5, 0.2486], ["Ni", "4i", 0, 0.5, 0.1223], ["Ni", "4i", 0, 0.5, 0.3744], ["Al", "1b", 0, 0, 0.5], ["Al", "2g", 0, 0, 0.25]], "relaxed_in": "r²SCAN", "starting_structure": "a calculated one from the Alexandria database"}, "values": {"mean_charges_e": {"Co": 0.25, "Ni": -0.53, "Al": 2.05}, "charges_of_unlike_sites_e": {"Ni1": -0.08, "Ni2": -0.71, "Ni3": -0.71, "Ni4": -0.36, "Ni5": -0.69}, "mean_basin_volumes_Å3": {"Co": 10.3, "Ni": 12.4, "Al": 5.0}}, "ground_state": {"method": "r²SCAN", "program": "our DFT code", "energy_above_hull_meV_per_atom": 6, "magnetic_order": "ferromagnetic"}, "run_times": {"this_property": ["Our DFT code, r²SCAN single point with Bader charges (16 atoms, 1,176 k-points, spin-polarised): 1.7 min on 16 vCPUs (AMD EPYC)."]}}